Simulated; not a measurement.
{"formula": "Ra2OsO6", "space_group": "Fm-3m", "property": "spin–orbit splittings at the band edges", "method": {"name": "r²SCAN with spin–orbit coupling", "program": "dft", "known_error": "In our tests on 11 semiconductors with no atom heavier than tellurium, r²SCAN's split-off energies were typically 5% under the measured ones (in Carrier and Wei, arXiv:cond-mat/0403409), while its gaps are usually too narrow, and its spin splittings have had only one test against measurement (Sakano et al., arXiv:1205.3005)."}, "notes": ["The bands, and so the gap, were made self-consistent with spin–orbit coupling, with no atom moved.", "The crystal has an inversion, which with time reversal keeps every level twofold, so no band's spins are split.", "Coordinates of k are in the reciprocal axes of the conventional cell.", "The remaining notes are on the crystal's structure and ground state.", "Nearly all the compounds of Ra from which the hull is built are copies of like elements' compounds, so a missing competing phase is likelier than usual.", "The gap in r²SCAN is typically 20 to 30% too narrow, by our tests."], "caution": "Some of these results are doubtful; see the notes after them.", "values": {"r²SCAN_gap_without_the_coupling_eV": 1.46, "r²SCAN_gap_with_the_coupling_eV": 1.43, "valence_top_at": "near k = (0.13, 0.13, 0.13)", "conduction_bottom_at": "X", "valence_spin_splitting_meV": 0, "valence_spin_splitting_coefficient_α_eV_Å": 0, "conduction_spin_splitting_meV": 0, "conduction_spin_splitting_coefficient_α_eV_Å": 0}, "structure": {"cell": {"a": 8.4}, "sites": [["Ra", "8c", 0.25, 0.25, 0.25], ["Os", "4a", 0, 0, 0], ["O", "24e", 0.2202, 0, 0]], "relaxed_in": "r²SCAN", "starting_structure": "a guess, made by putting other elements into another crystal's structure, with its cell estimated from like compounds, by learned potentials and a fit to DFT's volumes"}, "ground_state": {"method": "r²SCAN", "program": "dft", "energy_above_hull_meV_per_atom": 0, "magnetic_order": "none"}, "notes_on_the_results": {"notes": ["Without the coupling, the valence edge at Γ is a threefold level. With it, the second pair of levels there lies under 1 meV lower than the first, and the third 18 meV lower. The closest fit to one threefold level has a split-off energy of 18 meV. That doesn't count as a value, since without the coupling another level lies 343 meV lower, and the coupling here may be strong enough to mingle the two.", "Without the coupling, the conduction edge isn't a threefold level that lies clear of the other bands, so it gets no split-off energy."]}, "run_times": {"this_property": ["r²SCAN+SOC single point with band energies (9 atoms, 4×4×4 k-mesh, with a search for the band edges over many further k-points): 27 s on 16 vCPUs (Intel Xeon)."]}}